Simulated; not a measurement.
{"formula": "MnF3", "space_group": "C2/c", "property": "magnetic ground state among collinear orders", "method": {"name": "r²SCAN+U (U = 1.7 eV on Mn)", "program": "dft", "known_error": "On oxides and halides with a U in our tests, it told rightly whether a magnet has a net moment or is an antiferromagnet in 158 of 184, missed measured ordered moments by 0.3 μB on average, and gave an order to 10 of 11 that really have none."}, "notes": ["The moments are spins alone, and a site's is that within a sphere whose radius is about 0.4 of its atom's shortest bond.", "A label such as F2 counts that element's sites, in the structure's order.", "In our tests on five chlorides and bromides, the gap in r²SCAN with a U was up to 1.5 eV too narrow. We have tested no fluoride, whose gap may be several eV too narrow."], "caution": "Some of these results are doubtful; see the notes after them.", "structure": {"cell": {"a": 8.902, "b": 5.048, "c": 5.514, "beta": 125.23}, "sites": [["Mn", "4c", 0.25, 0.25, 0], ["F", "4e", 0, 0.6304, 0.25], ["F", "8f", 0.1929, 0.0378, 0.2606]], "relaxed_in": "r²SCAN+U (U = 1.7 eV on Mn)", "starting_structure": "a measured one from the Crystallography Open Database"}, "values": {"magnetic_order": "ferromagnetic", "kind_of_order_is_decided_in_this_method": true, "net_moment_μB_per_formula_unit": 4.0, "magnetisation_T": 0.92, "site_moments_μB": {"Mn": 3.3, "F2": 0.03}, "list_of_orders": [{"order": "parallel spins", "energy_meV_per_magnetic_atom": 0}, {"order": "spins opposed in half of the Mn–Mn pairs at 3.64 Å, none at 3.74 Å and half at 5.12 Å", "energy_meV_per_magnetic_atom": 4.1}, {"order": "spins opposed in all of the Mn–Mn pairs at 3.64 Å, none at 3.74 Å and all at 5.12 Å", "energy_meV_per_magnetic_atom": 8.1}, {"order": "spins opposed in none of the Mn–Mn pairs at 3.64 Å, half at 3.74 Å and half at 5.12 Å", "energy_meV_per_magnetic_atom": 25}, {"order": "spins opposed in all of the Mn–Mn pairs at 3.64 Å, all at 3.74 Å and none at 5.12 Å", "energy_meV_per_magnetic_atom": 58}]}, "measured": ["The measured magnetic order is antiferromagnetic, in a layered pattern, as in LaMnO₃, by neutron diffraction (Wollan et al., Physical Review, 1958).", "A real order can be non-collinear, or repeat over a longer distance than any of the few arrangements that are calculated.", "Measured: ordered moment 4 μB (monoclinic, for Mn, 4.2 K)."], "ground_state": {"method": "r²SCAN+U", "program": "dft", "energy_above_hull_meV_per_atom": 0}, "notes_on_the_results": {"notes": ["By their coarse meshes of k-points, the list's energies can be several meV off.", "The pairs that F bridges at over 140° are Mn–F–Mn at 3.64 Å (143°) and 3.74 Å (146°).", "This is the lowest state found from ten collinear starts. The list's distances and energies, per Mn, are from rougher runs with fewer k-points, on the structure relaxed from parallel spins. With the full k-points, and relaxed only where that promised a gain, the best other state of short period lies 8.1 meV per Mn higher. An order that turns over less often, as with two layers up and two down, lies closer to parallel spins, at +4.1 meV per Mn with the full k-points, but isn't counted as the best other state. The list leaves out further states, from +26 up.", "The electrons with a U may settle in several states, and this is the lowest that a search found in this cell."]}}